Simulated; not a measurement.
{"formula": "LiInSnCl6", "space_group": "P-31c", "property": "electric field gradients and quadrupole couplings", "method": {"name": "r²SCAN+rVV10", "program": "dft", "known_error": "In our tests on 74 crystals, 83 quadrupole couplings of various elements lay typically 10% from the measured ones, and within 25% four times in five, though small ones can be far off."}, "notes": ["The gradients are for atoms at rest. Vzz is the tensor's principal value of largest size. A coupling is the size of eQVzz/h, for the isotope's tabulated quadrupole moment Q (Stone, IAEA, INDC(NDS)-0833, 2021).", "Spin–orbit coupling is left out, which can move the gradients at and beside In and Sn. In our tests it moved some heavy elements' by next to nothing, and Bi's in Bi₂Se₃ by over half.", "The remaining notes are on the crystal's structure and ground state.", "The gap of a halide in r²SCAN+rVV10 is typically 25 to 35% too narrow, by our tests."], "values": {"sites": {"Li": {"Vzz_1e21_V_per_m2": -0.005, "asymmetry": 0.0, "isotope": "7Li", "quadrupole_coupling_size_MHz": 0.0052, "highest_NQR_line_MHz": 0.0026}, "In": {"Vzz_1e21_V_per_m2": 0.5, "asymmetry": 0.0, "isotope": "115In", "quadrupole_coupling_size_MHz": 9.4, "highest_NQR_line_MHz": 1.57}, "Sn": {"Vzz_1e21_V_per_m2": -0.55, "asymmetry": 0.0}, "Cl": {"Vzz_1e21_V_per_m2": 11.9, "asymmetry": 0.66, "Vzz_axis": "at 14° to its shortest bond (to In)", "isotope": "35Cl", "quadrupole_coupling_size_MHz": 23.4, "highest_NQR_line_MHz": 12.5}}}, "structure": {"cell": {"a": 6.501, "c": 12.195}, "sites": [["Li", "2c", "1/3", "2/3", 0.25], ["In", "2d", "2/3", "1/3", 0.25], ["Sn", "2b", 0, 0, 0], ["Cl", "12i", 0.0014, 0.3601, 0.6323]], "relaxed_in": "r²SCAN+rVV10", "starting_structure": "a calculated one from the Alexandria database"}, "ground_state": {"method": "r²SCAN+rVV10", "program": "dft", "energy_above_hull_meV_per_atom": 23, "magnetic_order": "none"}, "notes_on_the_results": {"notes": ["By Löwdin's projections, Cl's p orbital along the axis of Vzz holds 1.67 electrons, and the two across it 1.90 each on average. These counts move charge from anions to cations, so they compare only between sites with like neighbours, and to about 0.03 electron. In our tests such counts followed large changes of a gradient, but not always those of about 10%."]}, "run_times": {"this_property": ["r²SCAN+rVV10 single point with electric field gradients (18 atoms, 108 k-points): 8 s on 16 vCPUs (Intel Xeon).", "r²SCAN+rVV10 single point (18 atoms, 108 k-points): 12 s on 16 vCPUs (Intel Xeon).", "Together these used 5.3 vCPU-minutes."]}}